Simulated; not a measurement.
{"formula": "MnTi3Se6", "space_group": "R-3", "property": "relaxed structure and formation energy", "method": {"name": "r²SCAN", "program": "dft", "known_error": "On magnetic metals in our tests, it missed measured formation enthalpies by 0.08 eV per atom and volumes by 2% on average. Its competing phases and elements may have used any of our builds. Put on one zero, their energies agreed within 0.13 meV per atom in nine of ten, but about one magnetic run in fifty ended in another state."}, "notes": ["A learned potential took the relaxation's first steps, and DFT finished it. No distortion of lower symmetry was looked for, except any that an order of spins or orbitals brings, so the crystal may be unstable against one.", "The hull is built from a list of measured and predicted phases of these elements, in the same method. Most of those were relaxed by a learned potential and then loosely by DFT, which in a few left the potential's cell as it was.", "In our tests the cohesive energies of 22 transition metals missed by 0.4 eV per atom on average, and a compound carries its elements' errors in proportion.", "The states at the Fermi level are averaged over about 0.1 eV.", "A label such as Ti1 counts that element's sites, in the structure's order.", "Our list of phases has no other structure of this formula, so none was compared.", "Without a U, r²SCAN can turn an insulating sulfide or selenide with moments into a metal, as r²SCAN did GaV₄S₈ in our tests, though most such metals had no gap in HSE06 either.", "r²SCAN can give a metal moments that are too large, or that the real one lacks, and can choose the wrong order."], "structure": {"cell": {"a": 6.254, "c": 18.717}, "sites": [["Mn", "3a", 0, 0, 0], ["Ti", "3b", 0, 0, 0.5], ["Ti", "6c", 0, 0, 0.1673], ["Se", "18f", -0.0009, 0.3357, 0.9148]], "relaxed_in": "r²SCAN", "before_relaxation": {"source": "a calculated one from the Alexandria database", "space_group": "R-3", "cell": {"a": 6.208, "c": 18.522}, "sites": [["Mn", "3a", 0, 0, 0], ["Ti", "3b", 0, 0, 0.5], ["Ti", "6c", 0, 0, 0.1651], ["Se", "18f", 0.0002, 0.3387, 0.9173]]}}, "values": {"formation_energy_eV_per_atom": -1.27, "energy_above_hull_meV_per_atom": 1, "cohesive_energy_eV_per_atom": 4.51, "band_gap_eV": 0.0, "states_at_fermi_level_per_eV_per_atom": 0.44, "unenhanced_sommerfeld_coefficient_mJ_per_K2_per_mol_of_atoms": 1.04, "density_g_per_cm3": 5.28, "volume_Å3_per_atom": 21.13, "magnetic_order": "ferrimagnetic", "kind_of_order_is_decided_in_this_method": true, "net_moment_μB_per_formula_unit": 3.01, "dimensions_of_bonding": 3, "is_polar": false, "nearest_neighbours_Å": {"Ti–Se": 2.57, "Mn–Se": 2.64}, "neighbours": {"Mn": "6 Se at 2.64 Å and 2 Ti at 3.13 Å [MnSe₆ octahedron]", "Ti1": "6 Se at 2.57 Å [TiSe₆ octahedron]", "Ti2": "6 Se (3 at 2.57 and 3 at 2.60 Å) and 1 Mn at 3.13 Å [TiSe₆ octahedron]", "Se": "3 Ti (2 at 2.57 and 1 at 2.60 Å) and 1 Mn at 2.64 Å"}, "shortest_distances_of_other_pairs_Å": {"Ti–Ti": 3.61}, "lowest_mixture_of_other_formulas": [{"formula": "MnTi4Se8", "space_group": "C2/m", "share_of_atoms": 0.65, "formation_energy_eV_per_atom": -1.283, "structure_is_by_analogy": true}, {"formula": "MnTi2Se4", "space_group": "C2/m", "share_of_atoms": 0.35, "formation_energy_eV_per_atom": -1.25, "structure_is_by_analogy": true}], "energy_above_that_mixture_meV_per_atom": 1}, "notes_on_the_results": {"notes": ["Through its 6 Se, Mn shares faces with 2 Ti, and corners with 12 Ti. Through its 6 Se, Ti1 shares edges with 6 Ti, and corners with 6 Mn. Through its 6 Se, Ti2 shares a face with 1 Mn, edges with 6 Ti, and corners with 3 Mn.", "The formation energy is relative to antiferromagnetic δ-Mn (lower in r²SCAN than its usual form), ω-Ti (lower in r²SCAN than its usual form) and trigonal Se.", "The relaxed crystal is itself among the listed phases, one from Alexandria."]}, "run_times": {"relaxation_and_ground_state": ["The learned potential PET-OMat, first guess at the structure, which DFT may not use (10 atoms): 7 s on 4 vCPUs (Intel Xeon).", "r²SCAN single point (10 atoms, 4×4×4 k-mesh, spin-polarised): 2.2 min on 4 vCPUs (AMD EPYC 9R45).", "r²SCAN single point (10 atoms, 245 k-points, spin-polarised, light settings): 98 s on 16 vCPUs (AMD EPYC).", "r²SCAN relaxation (10 atoms, 200 k-points, spin-polarised, 6 steps): 83 s on 4 vCPUs (Intel Xeon Platinum 8259CL).", "r²SCAN relaxation (40 atoms, 50 k-points, spin-polarised, 5 steps): 2.4 min on 16 vCPUs (AMD EPYC).", "r²SCAN single point, 7 runs (spin-polarised): from 8 s (10 atoms, 98 k-points, light settings) to 82 s (20 atoms, 224 k-points) on 16 vCPUs (AMD EPYC), summing to 3.3 min.", "r²SCAN single point (10 atoms, 98 k-points, spin-polarised, light settings): 12 s on 4 vCPUs (AMD EPYC).", "r²SCAN single point, 3 runs (10 atoms, spin-polarised): from 15 s (256 k-points, light settings) to 69 s (448 k-points) on 4 vCPUs (Intel Xeon), summing to 2.1 min.", "r²SCAN single point, 2 runs (40 atoms, spin-polarised): 5 s (64 k-points, light settings) and 7 s (128 k-points) on one H100 GPU.", "r²SCAN relaxation (20 atoms, 90 k-points, spin-polarised, 5 steps): 78 s on 16 vCPUs (AMD EPYC).", "r²SCAN single point with band energies, 2 runs (10 atoms, 8×8×8 k-mesh, spin-polarised): 59 s (bands at 246 k-points) and 70 s (bands at 47 k-points) on 4 vCPUs.", "Together these used 2.8 vCPU-hours and 12 s of an H100."]}}